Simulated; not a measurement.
{"formula": "Ag6SbF12", "space_group": "R-3", "property": "surface energy and work function", "of": {"face": "(0 0 0 1)", "termination": "3 F, with 3 F at 0.48 Å and 3 Ag at 0.81 Å beneath it as cut"}, "method": {"name": "r²SCAN on a slab", "program": "dft", "known_error": "In our r²SCAN tests on four faces of Fe and Ni, work functions were 0.25 to 1.0 eV too low, and Fe's mean surface energy matched measurement; other magnets' are untested."}, "notes": ["The slab was started in the crystal's magnetic order, and no other was tried at the face.", "The surface stress is rough: in our test on one face of a metal, it went from 0.8 to 1.9 N/m with the mesh and the thickness.", "The cut breaks 6.6 Ag–F (2.44 Å) bonds per nm², besides 6.6 Ag–F (2.67 Å) contacts, for the two new faces together.", "The slab is bare and stoichiometric. A learned potential (PET-OMat) chose its cut and starting positions, from which r²SCAN relaxed it. A reconstruction may have been missed, and no other thickness was tried.", "The values leave out spin–orbit coupling.", "The remaining notes are on the crystal's structure and ground state.", "Without a U, r²SCAN can turn an insulating oxide or halide with moments into a metal.", "r²SCAN can give a metal moments that are too large, or that the real one lacks, and can choose the wrong order."], "caution": "Some of these results are doubtful; see the notes after them.", "structure": {"cell": {"a": 10.209, "c": 9.985}, "sites": [["Ag", "18f", 0.0311, 0.2402, 0.6384], ["Sb", "3a", 0, 0, 0], ["F", "18f", 0.0158, 0.2316, 0.3947], ["F", "18f", 0.0622, 0.1738, 0.8905]], "relaxed_in": "r²SCAN", "starting_structure": "a calculated one from the Alexandria database", "slab": {"atoms": 76, "thickness_A": 13.3, "surface_cell": {"a": 10.21, "b": 10.21, "gamma": 60.0}}}, "values": {"surface_energy_J_per_m2": 0.18, "work_function_eV": 6.18, "tensile_surface_stress_averaged_over_directions_N_per_m": 0.3, "outer_atoms_move_out_from_slab_middle_A": {"F": -0.02}}, "ground_state": {"method": "r²SCAN", "program": "dft", "energy_above_hull_meV_per_atom": 34, "magnetic_order": "ferromagnetic", "kind_of_order_is_decided_in_this_method": false}, "notes_on_the_results": {"notes": ["The atoms of so soft a crystal can stay where the learned potential left them, with forces under the limit, so the outer atoms' moves are unsure.", "The remaining notes are on the crystal's structure and ground state.", "The magnetic order is undecided, since a rougher run with opposed spins, which are slight within the atomic spheres, ended near or below parallel spins and wasn't followed up.", "The ground state's Fermi level lies about 0.2 eV below a gap of about 0.9 eV, with 1 hole between them for every 19 atoms."]}, "run_times": {"this_property": ["The learned potential PET-OMat, first guess at the structure, which DFT may not use (19 atoms): 11 s on 4 vCPUs (AMD EPYC).", "The learned potential PET-OMat, screening and relaxations of candidate slabs, 4 runs: from 2.1 min (at most 96 atoms, 1 face) to 8.3 min (at most 96 atoms, 12 faces) on 16 vCPUs, summing to 17 min.", "r²SCAN relaxation in a fixed cell, 4 runs (spin-polarised, cell with vacuum): from 2.1 min (76 atoms, 16 k-points, 6 steps) to 17 min (38 atoms, 36 k-points, 10 steps) on 16 vCPUs (Intel Xeon), summing to 25 min.", "r²SCAN single point, 7 runs (spin-polarised): from 1.9 min (76 atoms, 36 k-points, cell with vacuum) to 4.3 min (38 atoms, 64 k-points, cell with vacuum) on 16 vCPUs (Intel Xeon), summing to 22 min.", "Together these used 17 vCPU-hours.", "These runs were for 4 cuts of its faces together."]}}